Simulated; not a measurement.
{"series": "Ions by the loss of OEt from SiH₃₋ₙ(OEt)ₙ, in the gas", "what_changes": "the number of H ligands that OEt replaces, n", "about": "These values are gathered from the members' own records, and the series may have further members that aren't given here. A pair of members is compared in the methods that have both. The methods disagree on it if two put it in opposite orders, each by more than any stated margin, and it's otherwise too close to tell if one is within that margin. Signs are counted likewise. A percentage is null where the mean size is within the margin. Agreement between methods doesn't show that they're right.", "quantities": [{"quantity": "the threshold at 0 K of dissociative attachment, with the electron on what is lost, in eV", "methods_and_checks": ["A threshold is the least energy that an electron has to bring for the parts at rest, with no barrier or resonance calculated, and a negative one means that the step gives out energy. Single points in PySCF, in a triple-zeta basis with diffuse functions (quadruple zeta for CCSD(T)), on ωB97X-D3(BJ) structures, with a shared spin–orbit shift and, unless the value is vertical, zero-point energy. A member may never have been made. Each ion has the lowest form that any start reached. Other isomers weren't searched for, and may lie lower. Thresholds of attachment aren't checked against measurements."], "members": [{"member": "e⁻ + SiH2(OEt) → SiH2 + OEt⁻", "ωB97M-V": 2.0, "PBE0-D3(BJ)": 2.24, "r²SCAN-D4": 2.33, "B2GP-PLYP-D3(BJ)": 2.2, "CCSD(T)": 2.07}, {"member": "e⁻ + SiH(OEt)2 → SiH(OEt) + OEt⁻", "ωB97M-V": 1.56, "PBE0-D3(BJ)": 1.81, "r²SCAN-D4": 1.89, "B2GP-PLYP-D3(BJ)": 1.76, "CCSD(T)": 1.67}, {"member": "e⁻ + Si(OEt)3 → Si(OEt)2 + OEt⁻", "ωB97M-V": 1.05, "PBE0-D3(BJ)": 1.3, "r²SCAN-D4": 1.38, "B2GP-PLYP-D3(BJ)": 1.25}], "agreement": {"margin": 0.05, "all methods": {"on_each_member's_sign": {"agree": 3, "disagree": 0}, "on_each_pair's_order": {"agree": 3, "disagree": 0}}, "PBE0-D3(BJ) against ωB97M-V": {"on_each_member's_sign": {"agree": 3, "disagree": 0}, "on_each_pair's_order": {"agree": 3, "disagree": 0}, "mean_difference": 0.247, "mean_absolute_difference_as_percent_of_the_mean_size": 16.1, "mean_absolute_difference_in_changes_between_members_as_percent_of_their_mean_size": 1.1}, "r²SCAN-D4 against ωB97M-V": {"on_each_member's_sign": {"agree": 3, "disagree": 0}, "on_each_pair's_order": {"agree": 3, "disagree": 0}, "mean_difference": 0.33, "mean_absolute_difference_as_percent_of_the_mean_size": 21.5, "mean_absolute_difference_in_changes_between_members_as_percent_of_their_mean_size": 0.0}, "B2GP-PLYP-D3(BJ) against ωB97M-V": {"on_each_member's_sign": {"agree": 3, "disagree": 0}, "on_each_pair's_order": {"agree": 3, "disagree": 0}, "mean_difference": 0.2, "mean_absolute_difference_as_percent_of_the_mean_size": 13.0, "mean_absolute_difference_in_changes_between_members_as_percent_of_their_mean_size": 0.0}, "CCSD(T) against ωB97M-V": {"on_each_member's_sign": {"agree": 2, "disagree": 0}, "on_each_pair's_order": {"agree": 1, "disagree": 0}, "mean_difference": 0.09, "mean_absolute_difference_as_percent_of_the_mean_size": 5.1, "mean_absolute_difference_in_changes_between_members_as_percent_of_their_mean_size": 9.1}}}, {"quantity": "the threshold at 0 K of dissociative ionisation, in eV", "methods_and_checks": ["A threshold is the least energy that an electron has to bring for the parts at rest, with no barrier or resonance calculated, and a negative one means that the step gives out energy. Single points in PySCF, in a triple-zeta basis with diffuse functions (quadruple zeta for CCSD(T)), on ωB97X-D3(BJ) structures, with a shared spin–orbit shift and, unless the value is vertical, zero-point energy. A member may never have been made. Each ion has the lowest form that any start reached. Other isomers weren't searched for, and may lie lower. The check that follows covers only the members that are marked as within it. On 16 measured thresholds of dissociative ionisation (of halomethanes, three hydrides and three carbonyls), ωB97M-V is off by a mean of 0.25 eV (2.1%), which passes the limit of 3% that was set beforehand, as do its trends."], "members": [{"member": "e⁻ + SiH2(OEt) → SiH2⁺ + OEt + 2 e⁻", "note": "OEt keeps 1 imaginary mode, of up to 64i cm⁻¹, which pushing the atoms that way didn't remove.", "ωB97M-V": 12.59, "PBE0-D3(BJ)": 12.64, "r²SCAN-D4": 12.69, "B2GP-PLYP-D3(BJ)": 12.71, "CCSD(T)": 12.83}, {"member": "e⁻ + SiH(OEt)2 → SiH(OEt)⁺ + OEt + 2 e⁻", "note": "OEt keeps 1 imaginary mode, of up to 64i cm⁻¹, which pushing the atoms that way didn't remove.", "ωB97M-V": 11.41, "PBE0-D3(BJ)": 11.42, "r²SCAN-D4": 11.41, "B2GP-PLYP-D3(BJ)": 11.52, "CCSD(T)": 11.67}, {"member": "e⁻ + Si(OEt)3 → Si(OEt)2⁺ + OEt + 2 e⁻", "note": "OEt keeps 1 imaginary mode, of up to 64i cm⁻¹, which pushing the atoms that way didn't remove.", "ωB97M-V": 10.97, "PBE0-D3(BJ)": 10.91, "r²SCAN-D4": 10.88, "B2GP-PLYP-D3(BJ)": 11.07}], "agreement": {"margin": 0.05, "all methods": {"on_each_member's_sign": {"agree": 3, "disagree": 0}, "on_each_pair's_order": {"agree": 3, "disagree": 0}}, "PBE0-D3(BJ) against ωB97M-V": {"on_each_member's_sign": {"agree": 3, "disagree": 0}, "on_each_pair's_order": {"agree": 3, "disagree": 0}, "mean_difference": 0.0, "mean_absolute_difference_as_percent_of_the_mean_size": 0.3, "mean_absolute_difference_in_changes_between_members_as_percent_of_their_mean_size": 6.8}, "r²SCAN-D4 against ωB97M-V": {"on_each_member's_sign": {"agree": 3, "disagree": 0}, "on_each_pair's_order": {"agree": 3, "disagree": 0}, "mean_difference": 0.00333, "mean_absolute_difference_as_percent_of_the_mean_size": 0.5, "mean_absolute_difference_in_changes_between_members_as_percent_of_their_mean_size": 11.7}, "B2GP-PLYP-D3(BJ) against ωB97M-V": {"on_each_member's_sign": {"agree": 3, "disagree": 0}, "on_each_pair's_order": {"agree": 3, "disagree": 0}, "mean_difference": 0.11, "mean_absolute_difference_as_percent_of_the_mean_size": 0.9, "mean_absolute_difference_in_changes_between_members_as_percent_of_their_mean_size": 1.2}, "CCSD(T) against ωB97M-V": {"on_each_member's_sign": {"agree": 2, "disagree": 0}, "on_each_pair's_order": {"agree": 1, "disagree": 0}, "mean_difference": 0.25, "mean_absolute_difference_as_percent_of_the_mean_size": 2.1, "mean_absolute_difference_in_changes_between_members_as_percent_of_their_mean_size": 1.7}}}, {"quantity": "the threshold at 0 K of dissociative attachment, with the electron on what remains, in eV", "methods_and_checks": ["A threshold is the least energy that an electron has to bring for the parts at rest, with no barrier or resonance calculated, and a negative one means that the step gives out energy. Single points in PySCF, in a triple-zeta basis with diffuse functions (quadruple zeta for CCSD(T)), on ωB97X-D3(BJ) structures, with a shared spin–orbit shift and, unless the value is vertical, zero-point energy. A member may never have been made. Each ion has the lowest form that any start reached. Other isomers weren't searched for, and may lie lower. Thresholds of attachment aren't checked against measurements."], "members": [{"member": "e⁻ + SiH2(OEt) → SiH2⁻ + OEt", "note": "OEt keeps 1 imaginary mode, of up to 64i cm⁻¹, which pushing the atoms that way didn't remove.", "ωB97M-V": 2.57, "PBE0-D3(BJ)": 2.46, "r²SCAN-D4": 2.44, "B2GP-PLYP-D3(BJ)": 2.78, "CCSD(T)": 2.66}, {"member": "e⁻ + SiH(OEt)2 → SiH(OEt)⁻ + OEt", "note": "OEt keeps 1 imaginary mode, of up to 64i cm⁻¹, which pushing the atoms that way didn't remove.", "ωB97M-V": 2.84, "PBE0-D3(BJ)": 2.77, "r²SCAN-D4": 2.8, "B2GP-PLYP-D3(BJ)": 3.06, "CCSD(T)": 2.98}, {"member": "e⁻ + Si(OEt)3 → Si(OEt)2⁻ + OEt", "note": "OEt keeps 1 imaginary mode, of up to 64i cm⁻¹, which pushing the atoms that way didn't remove.", "ωB97M-V": 2.91, "PBE0-D3(BJ)": 2.84, "r²SCAN-D4": 2.89, "B2GP-PLYP-D3(BJ)": 3.13}], "agreement": {"margin": 0.05, "all methods": {"on_each_member's_sign": {"agree": 3, "disagree": 0}, "on_each_pair's_order": {"agree": 3, "disagree": 0}}, "PBE0-D3(BJ) against ωB97M-V": {"on_each_member's_sign": {"agree": 3, "disagree": 0}, "on_each_pair's_order": {"agree": 3, "disagree": 0}, "mean_difference": -0.0833, "mean_absolute_difference_as_percent_of_the_mean_size": 3.0, "mean_absolute_difference_in_changes_between_members_as_percent_of_their_mean_size": 11.8}, "r²SCAN-D4 against ωB97M-V": {"on_each_member's_sign": {"agree": 3, "disagree": 0}, "on_each_pair's_order": {"agree": 3, "disagree": 0}, "mean_difference": -0.0633, "mean_absolute_difference_as_percent_of_the_mean_size": 2.3, "mean_absolute_difference_in_changes_between_members_as_percent_of_their_mean_size": 32.4}, "B2GP-PLYP-D3(BJ) against ωB97M-V": {"on_each_member's_sign": {"agree": 3, "disagree": 0}, "on_each_pair's_order": {"agree": 3, "disagree": 0}, "mean_difference": 0.217, "mean_absolute_difference_as_percent_of_the_mean_size": 7.8, "mean_absolute_difference_in_changes_between_members_as_percent_of_their_mean_size": 2.9}, "CCSD(T) against ωB97M-V": {"on_each_member's_sign": {"agree": 2, "disagree": 0}, "on_each_pair's_order": {"agree": 1, "disagree": 0}, "mean_difference": 0.115, "mean_absolute_difference_as_percent_of_the_mean_size": 4.3, "mean_absolute_difference_in_changes_between_members_as_percent_of_their_mean_size": 18.5}}}]}